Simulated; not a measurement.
{"formula": "MgZn3Se4", "space_group": "P-43m", "property": "point defect", "of": {"defect": "Se vacancy"}, "method": {"name": "DD-RSH-CAM supercell at one k-point, with the atoms relaxed from where r²SCAN left them after a search in PBEsol, and corrected for its size, with r²SCAN's changes of energy in a larger supercell of 96 atoms", "program": "VASP 6.6.1, with our DFT code for the band gap and the permittivities, and pydefect 0.10.1 for the correction", "known_error": "Seven anion vacancies' levels were 0.2 eV from measured ones on average; those tests had no larger supercell and no relaxation in the hybrid."}, "notes": ["The remaining notes are on the crystal's structure and ground state.", "The gap in r²SCAN is typically 20 to 30% too narrow, by our tests."], "caution": "Some of these results are doubtful; see the notes after them.", "values": {"host_band_gap_eV": 3.34, "stable_charges": [2, 0, -1], "transition_levels": [{"charges": "+2/0", "above_valence_band_eV": 1.97, "below_conduction_band_eV": 1.37}, {"charges": "0/-1", "above_valence_band_eV": 3.22, "below_conduction_band_eV": 0.12}]}, "structure": {"cell": {"a": 5.738}, "sites": [["Mg", "1a", 0, 0, 0], ["Zn", "3c", 0, 0.5, 0.5], ["Se", "4e", 0.2562, 0.2562, 0.2562]], "relaxed_in": "r²SCAN", "starting_structure": "an ordered model of a disordered alloy, made by putting other elements into a structure from the Materials Project or the Crystallography Open Database and relaxing it with the learned potential PET-OMat"}, "ground_state": {"method": "r²SCAN", "program": "our DFT code", "energy_above_hull_meV_per_atom": 14, "magnetic_order": "none"}, "notes_on_the_results": {"notes": ["Charges from +2 to −4 were calculated, in a supercell of 48 atoms whose images lie 9.9 Å apart. There, at one mean-value k-point, away from Γ, VASP relaxed 19 defect structures with PBEsol, and then, with r²SCAN, the best at each charge that the defect held. A relaxation stops, often at its first step in the second functional, once it is predicted to gain under 4 meV more in the first or 8 meV in the second, and that gain is counted. One that runs out of steps may have up to 50 meV left. The size correction (after Kumagai and Oba) uses a static permittivity of 8.8.", "VASP then relaxed the perfect cell and eight of the defect's structures in DD-RSH-CAM, on the same lattice. The perfect cell's atoms moved by up to 0.03 Å, which gained 0.05 eV, and the defect's structures were given the same moves beforehand. The valence-band top is the perfect cell's highest level, moved by r²SCAN's step from its k-point to the true top. The gap of 3.34 eV is DD-RSH-CAM's by our DFT code on r²SCAN's structure, less the 0.01 eV by which relaxing narrowed it at the cell's k-point. DD-RSH-CAM's share of exact exchange falls from 100% at short range to 17% at long range, which is the inverse of the crystal's electronic permittivity, and is half way between at 0.4 Å.", "With r²SCAN, VASP also relaxed the states that are stable or nearly so in a larger supercell, of 96 atoms whose images lie 14.1 Å apart, and corrected them likewise. That changed their energies by −0.01 eV at +2, −0.07 eV at +1, −0.07 eV at 0, −0.04 eV at −1 and +0.03 eV at −2. DD-RSH-CAM wasn't run in that cell, and its energies at those charges are given the same changes.", "As the Fermi level rises through the gap, the defect's charge goes from +2 to 0, then −1. (+2/0) lies 1.97 eV above the valence-band top and 1.37 eV below the conduction-band bottom. It takes more than one electron at once (negative U), and there the charge +1 lies 0.30 eV higher. (0/−1) lies 3.22 eV above the valence-band top and 0.12 eV below the conduction-band bottom.", "Counting from the valence-band top, the study from r²SCAN's energies, in HSE06's gap of 2.6 eV, has (+2/0) at 1.52 eV. That puts (+2/0) 1.11 eV below HSE06's conduction-band bottom.", "At a charge of +2, its 3 nearest Zn (at first 2.47 Å away) move about 0.6 Å outwards, and its nearest Mg (at first 2.53 Å away) moves about 0.5 Å outwards. At a charge of 0, its 3 nearest Zn (at first 2.47 Å away) move by up to 0.6 Å outwards and 0.6 Å inwards, and its nearest Mg (at first 2.53 Å away) moves about 0.35 Å inwards. At a charge of −1, with one unpaired electron and 32% of the atoms' spin on one Zn, its 3 nearest Zn (at first 2.47 Å away) move by 0.3 to 0.6 Å inwards, and its nearest Mg (at first 2.53 Å away) moves about 0.5 Å inwards.", "The defect's own relaxation in DD-RSH-CAM gained 0.06 eV at +2, 0.05 eV at +1, 0.09 eV at 0, 0.11 eV at −1, 0.10 eV at −2, 0.11 eV at −3 and 0.17 eV at −4.", "The following capture's numbers are only for information, and aren't settled, since one of its two states isn't counted as stable. At a charge of 0 the defect can capture a hole from the valence-band top, which frees 1.67 eV. The atoms then move, by 11.3 amu^½ Å in mass-weighted distance, and give 1.18 eV to phonons, so the emission peaks at 0.49 eV. Of that relaxation, 0.12 eV is the correction for the cell's size, mostly for the ions' polarisation beyond it. The motion and its forces are only those within the cell. By the forces that set off that motion, the phonons' mean energy is 18 meV, and so the Huang–Rhys factor is 67. That makes the band 0.34 eV wide at half its height in the cold, and 0.59 eV at 300 K. The two states' parabolas cross 0.05 eV up, which is the classical barrier to capture without light. Any error in DD-RSH-CAM's gap passes into these energies. This capture is at the level (+1/0), 1.67 eV above the valence-band top and 1.67 eV below the conduction-band bottom. That isn't among the levels above, since the state at a charge of +1 misses being stable by 0.30 eV where it comes nearest. In that state, with one unpaired electron and 37% of the atoms' spin on one Mg and two Zn, its 3 nearest Zn (at first 2.47 Å away) move about 0.3 Å outwards, and its nearest Mg (at first 2.53 Å away) moves about 0.25 Å inwards.", "Another form of this crystal is 2 meV per atom lower, so this one may be unstable to a distortion that this supercell can't hold."]}, "run_times": {"this_property": ["Our DFT code, r²SCAN DFPT permittivity and Born charges with their ground state (8 atoms, 5×5×5 k-mesh, further k-points of its own for the field's response): 28 s on 4 vCPUs (AMD EPYC).", "Our DFT code, RPA@r²SCAN dielectric matrix at one q-point with its ground state (8 atoms, 4 k-points, 788 empty bands, 150 eV screening cutoff): 9 s on 16 vCPUs (AMD EPYC).", "Our DFT code, DD-RSH-CAM single point (8 atoms, 54 k-points): 20 s on 16 vCPUs (AMD EPYC).", "Our DFT code, r²SCAN single point (8 atoms, 54 k-points): 3 s on 4 vCPUs (AMD EPYC 9R45).", "Our DFT code, HSE06 single point (8 atoms, 54 k-points): 18 s on 16 vCPUs (AMD EPYC).", "Our DFT code, r²SCAN single point with band energies (8 atoms, 5×5×5 k-mesh, bands at 4 k-points): 8 s on 4 vCPUs (AMD EPYC).", "Our DFT code, r²SCAN DFPT Γ-point phonons, permittivity and Born charges with their ground state (8 atoms, 5×5×5 k-mesh, further k-points of its own for the field's response): 76 s on 4 vCPUs (Intel Xeon 6975P-C).", "pydefect, finite-size charge corrections, 38 runs: 2 to 4 s each on 4 vCPUs (AMD EPYC), summing to 89 s.", "Its runs, timed or not, include those on the perfect crystal, and the semilocal search for the defect's structures."]}}